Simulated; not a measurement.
{"formula": "FeAmO3", "space_group": "Pnma", "property": "effective masses", "method": {"name": "r²SCAN+U without spin–orbit coupling or phonons, as the bare bands' conductivity masses, averaged over each edge's carriers at 300 K", "program": "The DFT code and BoltzTraP2 26.3.1"}, "notes": ["A carrier's mass is the harmonic mean over directions.", "The distance to the next band is the least at one k-point, among the states within 0.1 eV of the edge.", "The masses are averaged over magnetic domains.", "A density-of-states mass is that of one band with both spins which would hold as many carriers.", "The moments are held in their order, which a real crystal may have lost at 300 K. Another order, even of nearly the same energy, can halve or double a heavy mass.", "These masses can depend strongly on the U, and with the same U two codes differed by a quarter in one of our tests. Real carriers in such a crystal may hop as small polarons, which are left out.", "In reality an actinide's 5f bands are much changed by spin–orbit coupling and by correlation, which are left out, so the figures for any edge that is made of them are only a rough guide.", "Coordinates of k are in the reciprocal axes of the conventional cell.", "The remaining notes are on the crystal's structure and ground state.", "Nearly all the compounds of Am from which the hull is built are copies of like elements' compounds, so a missing competing phase is likelier than usual.", "A partly filled 5f shell has several states in r²SCAN, and a calculation can end in one that is up to 0.1 eV per atom above the lowest, with another gap and another ranking of the magnetic orders. In our tests against measurement, r²SCAN bound trivalent americium too weakly, by about 0.8 eV for each Am atom, and tetravalent by 0.4. So it can make americium divalent where it really isn't.", "The ground state's moments on americium are the spins alone, without the orbital moments that spin–orbit coupling brings. In trivalent americium, the usual kind, the orbital moment cancels the spin, so americium may really have no moment.", "r²SCAN puts the filled 5f levels of americium too high and the empty ones too low, so the real gap may be much wider than r²SCAN's, as it was by 1.5 to 2 eV in our tests of three dioxides.", "r²SCAN+U can choose the wrong magnetic order, or give one to a crystal that really has none."], "caution": "Some of these results are doubtful; see the notes after them.", "values": {"electron_mass_mₑ": 7.5, "electron_masses_by_direction_mₑ": {"along b": 6.6, "along c": 7.1, "along a": 9.3}, "electron_density_of_states_mass_mₑ": 7.9, "effective_density_of_conduction_states_at_300_K_per_cm3": 5.5e+20, "conduction_bottom_at": "zone-boundary point k = (0.5, 0, 0.5)", "distance_to_the_next_conduction_band_of_its_spin_eV": 0.0, "distance_to_the_conduction_bottom_of_the_other_spin_eV": 0.92, "hole_mass_mₑ": 3.1, "hole_masses_by_direction_mₑ": {"along b": 2.1, "along a": 4.1, "along c": 4.3}, "hole_density_of_states_mass_mₑ": 1.9, "effective_density_of_valence_states_at_300_K_per_cm3": 6.5e+19, "valence_top_at": "Γ", "distance_to_the_next_valence_band_of_its_spin_eV": 0.14, "distance_to_the_valence_top_of_the_other_spin_eV": 1.51}, "structure": {"cell": {"a": 5.565, "b": 7.787, "c": 5.455}, "sites": [["Fe", "4a", 0, 0, 0], ["Am", "4c", 0.0432, 0.25, 0.4965], ["O", "4c", 0.477, 0.25, 0.5783], ["O", "8d", 0.1914, 0.5379, 0.6912]], "relaxed_in": "r²SCAN+U (U = 2.5 eV on Fe)", "starting_structure": "a guess, made by putting other elements into another crystal's structure, with its cell estimated from like compounds, by learned potentials and a fit to DFT's volumes"}, "ground_state": {"method": "r²SCAN+U", "program": "dft", "energy_above_hull_meV_per_atom": 16, "magnetic_order": "ferrimagnetic"}, "notes_on_the_results": {"notes": ["Two bands of one spin meet at the conduction bottom, to within 5 meV.", "HSE06 puts the conduction bottom at zone-boundary point k = (0.5, 0.5, 0.5), so the electrons' masses may differ from these.", "The gap of these bands, 0.32 eV, is well under HSE06's, 2.76, so their edges may be other states than the real ones, or have other shapes.", "The real crystal may be a metal, without these band edges.", "The remaining notes are on the crystal's structure and ground state.", "The lowest calculated mixture of competing phases rests on the fitted energy of Fe, with which that metal's compounds are usually off by 0.1 eV for each of its atoms, and seldom by over 0.3. Alloys and other metal-rich compounds of Fe are left out in r²SCAN+U, and one of them might lower the mixture."], "on_the_method": {"known_error": "We have no test on magnets or on bands as narrow as its electrons' and holes', whose masses depend strongly on the functional and the U, and whose real carriers often hop as small polarons."}}, "run_times": {"this_property": ["r²SCAN+U single point with band energies, 5 runs (20 atoms, 168 k-points, spin-polarised): from 53 s (bands at 67 k-points) to 4.8 min (bands at 320 k-points) on 16 vCPUs (Intel Xeon), summing to 15 min.", "BoltzTraP2, band interpolation and Boltzmann transport (20 atoms, 12 bands, 416 irreducible k-points): 12 s on 4 vCPUs (AMD EPYC).", "Together these used 4.1 vCPU-hours."]}}